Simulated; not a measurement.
{"formula": "Ag2Cr3SbS8", "space_group": "R-3m", "property": "magnetocrystalline anisotropy and orbital moments", "method": {"name": "r²SCAN with spin–orbit coupling, in the projected form, by second variation, without the spins' canting", "program": "dft", "known_error": "On insulators with first-row d³ or high-spin d⁵ ions in our tests, it missed the measured anisotropy by up to 0.35 meV per magnetic atom. On eight of those in the DFT code, second variation missed by up to 0.13 meV, which was half of that crystal's measured value, and gave the wrong sign for one with a tiny anisotropy. r²SCAN has no unique form for spins that can tilt. On 60 random magnets with small cells, in the DFT code but with older PAW data and coarser k-meshes, the spin–orbit part in its multicollinear form, which we trust less, differed from the projected form's by a median of 21%, and had the other sign for 6."}, "notes": ["The anisotropy is for 0 K, and includes the dipolar energy. We haven't tested the orbital moments against measurements.", "An element's sites are numbered as they come in the structure.", "The remaining notes are on the crystal's structure and ground state.", "r²SCAN can choose the wrong magnetic order, or give one to a crystal that really has none."], "caution": "Some of these results are doubtful; see the notes after them.", "structure": {"cell": {"a": 7.252, "c": 18.098}, "sites": [["Ag", "6c", 0, 0, 0.3672], ["Cr", "9d", 0.5, 0, 0.5], ["Sb", "3a", 0, 0, 0], ["S", "6c", 0, 0, 0.2333], ["S", "18h", 0.1538, 0.8462, 0.0916]], "relaxed_in": "r²SCAN", "starting_structure": "a guess, made by putting other elements into another crystal's structure, and relaxing or resizing it with learned potentials"}, "values": {"anisotropy_constant_MJ_per_m3": -0.1, "anisotropy_energy_meV_per_magnetic_atom": -0.059, "easy_plane_at_right_angles_to": "c", "direction_is_clear_of_the_known_error": false, "orbital_moments_μB": {"spins along c": {"Ag": 0.003, "Cr": -0.019}, "spins along a": {"Ag": 0.0, "Cr": -0.019}}}, "ground_state": {"method": "r²SCAN", "program": "dft", "energy_above_hull_meV_per_atom": 0, "magnetic_order": "antiferromagnetic"}, "notes_on_the_results": {"notes": ["In the calculated order, spins are parallel out to 6.28 Å, and opposed in all of the Cr–Cr pairs at 6.39 Å and in none at 7.25 Å. The real crystal's pattern can be another.", "Spin–orbit coupling is added to the collinear state by second variation. In r²SCAN the spin moments within atomic spheres are Cr ±2.74, S1 ±0.06, S2 ±0.07 μB.", "The spins come out lying in the plane at right angles to c. Along c they cost 0.059 meV per magnetic atom more, so K = −0.104 MJ/m³, to within about 0.001 from the k-points and their smearing. In our tests on insulators semilocal functionals have missed by as much as this K, so which direction is easiest is in some doubt.", "In meV per magnetic atom, the energy along a less that along c is made of −0.004 from spin–orbit coupling in second variation and −0.056 from the dipolar fields between the atoms (without a sample's shape). Half the change in each element's spin–orbit energy is Ag +0.023, Cr −0.005, Sb −0.003, S −0.019. That splits what two elements cause together equally between them, and would add up to the first part if second order were exact.", "Orbital moments are means over a site's atoms, projected on orthogonalised (Löwdin) atomic orbitals, in second variation, and positive where parallel to the atom's spin.", "The elements' parts nearly cancel, so second variation may be far off a self-consistent result.", "The dipolar part is summed over the spin density of the run without spin–orbit coupling. It leaves out each atom's field on itself, taking an atom to be all the points that lie nearest to it. With touching spheres as the atoms, it would be −0.054 meV per magnetic atom, in place of −0.056.", "In its projected form, r²SCAN sees the spin density only along the direction that is being tested, so a tilt of the spins away from that direction has no exchange field. Symmetry lets the spins cant when they lie along some of these directions. The projected form leaves out the energy of that canting, which can exceed the whole anisotropy, and reverse its sign. Second variation in the multicollinear form, which includes canting but can also give an ion a false anisotropy, above all one of spin ½, would make the whole energy along a less that along c −0.038 meV per magnetic atom, in place of −0.059.", "The finest k-mesh has 600 points, with a smearing of 0.1 eV. The directions are compared by their free energies at that smearing. The PAW data and the cutoff, of 528 eV, are the defaults of the DFT code.", "The remaining notes are on the crystal's structure and ground state.", "The ground state's band edges weren't searched for again with spin–orbit coupling, so its gap with that may be too wide.", "Calculated moments can open a gap as narrow as this crystal's in one that is really a metal, as r²SCAN's do in TaSe₂, though a real gap may also be wider."]}, "run_times": {"this_property": ["r²SCAN single point (28 atoms, 75 k-points, spin-polarised): 12 s on 8 vCPUs (Intel Xeon).", "NumPy and SciPy, dipolar sum over the spin density: 12 s on 8 vCPUs (Intel Xeon).", "r²SCAN single point with force-theorem magnetic anisotropy, continued from the converged state, 2 runs (28 atoms, 75 k-points, 600-point k-mesh for the non-self-consistent bands, spin-polarised): 3.2 to 4.4 min each on 8 vCPUs (Intel Xeon).", "Together these used 64 vCPU-minutes."]}}